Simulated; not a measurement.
{"formula": "MgMn6Nb4O18", "space_group": "P3", "property": "magnetic ordering temperature, exchange couplings and magnons", "method": {"name": "r²SCAN+U (U = 1.7 eV on Mn) fit to collinear orders' energies, with a classical Monte Carlo", "program": "The DFT code and UppASD 6.0.2", "known_error": "On oxides and fluorides with a U it was mostly too low, and came within a quarter of the measured ordering temperature for 7 of 9 in our first test but only 1 of 11 in a second, where it gave 0.1 to 2 times the measured one, and it was far too high for a ferromagnetic iodide."}, "notes": ["These values belong to the calculated collinear order, which may well not be the real one, and another order would have others.", "The couplings are from the energies of collinear orders, with the relaxed crystal held. 23 runs were made, in cells of up to 58 atoms. The k-meshes have 36 to 75 points.", "The Curie–Weiss temperature is much rougher than an ordering temperature, and can have the wrong sign where couplings compete.", "A coupling's neighbours are the number of such pairs that an atom of its first site has, on average.", "With a U the couplings and magnons may still be too strong. Classical spins order too low, which can hide that in the temperature.", "An element's sites are numbered as they come in the structure.", "The remaining notes are on the crystal's structure and ground state.", "In our tests on oxides of divalent Mn or Ni, the gap in r²SCAN with a U was mostly too narrow, by up to 1.8 eV.", "r²SCAN+U can choose the wrong magnetic order, or give one to a crystal that really has none."], "caution": "Some of these results are doubtful; see the notes after them.", "values": {"curie_temperature_K": null, "mean_field_temperature_K": null, "curie_weiss_temperature_K": -123, "model_keeps_the_order": null, "magnon_bandwidth_meV": null, "mean_spins_with_what_they_induce_μB": {"Mn1": 5.0, "Mn2": 5.0, "Mn3": 5.0, "Mn4": 3.0, "Mn5": 5.0, "Mn6": 5.0}, "chief_couplings": [{"pair": "Mn3–Mn4", "distance_Å": 3.01, "neighbours": 1, "spins": "parallel", "J_meV": 3.6}, {"pair": "Mn2–Mn5", "distance_Å": 3.03, "neighbours": 3, "spins": "opposed", "J_meV": -14.2}, {"pair": "Mn5–Mn6", "distance_Å": 3.08, "neighbours": 1, "spins": "parallel", "J_meV": -5.0}, {"pair": "Mn1–Mn3", "distance_Å": 3.09, "neighbours": 3, "spins": "opposed", "J_meV": -8.6}, {"pair": "Mn1–Mn4", "distance_Å": 3.82, "neighbours": 3, "spins": "opposed", "J_meV": 1.1}, {"pair": "Mn3–Mn6", "distance_Å": 3.98, "neighbours": 1, "spins": "opposed", "J_meV": -1.9}, {"pair": "Mn2–Mn6", "distance_Å": 4.08, "neighbours": 3, "spins": "opposed", "J_meV": -3.5}, {"pair": "Mn4–Mn5", "distance_Å": 4.38, "neighbours": 1, "spins": "opposed", "J_meV": 2.8}, {"pair": "Mn5–Mn5", "distance_Å": 5.22, "neighbours": 6, "spins": "parallel", "J_meV": -1.7}, {"pair": "Mn1–Mn6", "distance_Å": 5.54, "neighbours": 3, "spins": "parallel", "J_meV": -1.0}, {"pair": "Mn2–Mn4", "distance_Å": 5.58, "neighbours": 3, "spins": "parallel", "J_meV": 1.5}]}, "structure": {"cell": {"a": 5.22, "c": 14.438}, "sites": [["Mg", "1a", 0, 0, 0.0011], ["Mn", "1a", 0, 0, 0.2089], ["Mn", "1a", 0, 0, 0.6962], ["Mn", "1b", "1/3", "2/3", 0.1624], ["Mn", "1b", "1/3", "2/3", 0.3709], ["Mn", "1b", "1/3", "2/3", 0.6741], ["Mn", "1b", "1/3", "2/3", 0.8871], ["Nb", "1c", "2/3", "1/3", 0.0438], ["Nb", "1c", "2/3", "1/3", 0.338], ["Nb", "1c", "2/3", "1/3", 0.5506], ["Nb", "1c", "2/3", "1/3", 0.833], ["O", "3d", 0.0044, 0.6483, 0.7791], ["O", "3d", 0.0273, 0.3773, 0.2794], ["O", "3d", 0.3219, 0.2949, 0.1052], ["O", "3d", 0.3464, 0.0283, 0.6093], ["O", "3d", 0.3747, 0.0543, 0.9441], ["O", "3d", 0.422, 0.4076, 0.4318]], "relaxed_in": "r²SCAN+U (U = 1.7 eV on Mn)", "starting_structure": "a calculated one from the Materials Project"}, "ground_state": {"method": "r²SCAN+U", "program": "dft", "energy_above_hull_meV_per_atom": 71, "magnetic_order": "ferrimagnetic", "kind_of_order_is_decided_in_this_method": false}, "notes_on_the_results": {"notes": ["They are fitted to E = −Σ J e·e over pairs of unit vectors, so a positive J favours parallel spins. There are 16 couplings, out to 5.6 Å, which take in those of longer bonds. Of the couplings, 5 are too small to tell from none, and taken as none. The fit misses the energies by 0.45 meV per spin, where those energies span 30 meV per spin. With only 8 of the couplings it misses by 0.76, so the others may be standing in for something else, and the results are rough.", "All of one atom's couplings add up to: Mn1 +19.3, Mn2 +57.8, Mn3 +31.2, Mn4 +2.08, Mn5 +24.7, Mn6 +4.16 meV. In such a sum each counts as positive where it favours this order. In the model, parallel spins lie 25 meV per spin above this order, with the structure held.", "Cooled in UppASD, the model ends in a spiral or canted state, 0.42 meV per spin below this order. That gain is 3.5% of the cooled state's energy. In that state the Mn3–Mn6 pairs at 3.98 Å that are opposed in this order have a mean cosine of +0.93, and the Mn1–Mn6 pairs at 5.54 Å that are parallel in this order have a mean cosine of −0.98. The gain is under twice what the fit misses its own energies by, so it doesn't show which state is really lower.", "In a classical Monte Carlo (UppASD) the cooled state orders at 47 K, against 149 K in mean field. Since that state isn't the collinear order that was calculated, neither of its temperatures is given as a value. In a ferrimagnet the Curie–Weiss temperature describes only the susceptibility far above the transition, and says little about the transition itself.", "With the same couplings, quantum spins that all had one S would have mean-field and Curie–Weiss temperatures (S + 1)/S times as large as these classical ones. But the model's moments differ in size, and if the real spins do too, no such factor holds.", "The remaining notes are on the crystal's structure and ground state.", "The magnetic order is undecided, since the lowest states are too close to rank with confidence."]}, "run_times": {"this_property": ["r²SCAN+U single point, 23 runs (spin-polarised): from 16 s (29 atoms, 75 k-points) to 2.0 min (58 atoms, 36 k-points) on 16 vCPUs (AMD EPYC), summing to 20 min.", "UppASD, classical Heisenberg Monte Carlo temperature scan with the model's ground state (6 spins and 25 couplings per cell, supercells of some thousands of spins): 65 s on 16 vCPUs (AMD EPYC).", "Together these used 5.6 vCPU-hours."]}}